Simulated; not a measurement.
{"formula": "BaSiO3", "space_group": "R-3m", "property": "point defect", "of": {"defect": "interstitial Ba"}, "method": {"name": "HSE06 supercell at one k-point, with the atoms held where r²SCAN left them after a search in PBEsol, and corrected for its size", "program": "VASP 6.6.1, with our DFT code for the band gap and the permittivities, and pydefect 0.10.1 for the correction"}, "notes": ["Charges from +2 to 0 were calculated, in a supercell of 90 atoms whose images lie 10.8 Å apart. There, at one mean-value k-point, away from Γ, VASP relaxed seven defect structures with PBEsol, and then, with r²SCAN, the best at each charge that the defect held. A relaxation stops, often at its first step in the second functional, once it is predicted to gain under 4 meV more in the first or 8 meV in the second, and that gain is counted. One that runs out of steps may have up to 50 meV left. The size correction (after Kumagai and Oba) uses a static permittivity of 17 to 27 by axis.", "Only its likeliest places were calculated, so a lower one may have been missed. Only the nearest neighbours are listed, so longer bonds may be left out.", "The remaining notes are on the crystal's structure and ground state.", "A real form can lie above another if it is made at high pressure or temperature. DFT can also misrank two forms, as r²SCAN puts rutile above anatase, and hcp Co above bcc.", "The gap in r²SCAN is typically 20 to 30% too narrow, by our tests."], "caution": "Some of these results are doubtful; see the notes after them.", "values": {"host_band_gap_eV": 5.31, "stable_charges": [2, 0], "further_charges_may_be_stable": true, "transition_levels": [{"charges": "+2/0", "above_valence_band_eV": 3.18, "below_conduction_band_eV": 2.13}]}, "structure": {"cell": {"a": 5.552, "c": 19.967}, "sites": [["Ba", "3a", 0, 0, 0], ["Ba", "6c", 0, 0, 0.2135], ["Si", "3b", 0, 0, 0.5], ["Si", "6c", 0, 0, 0.3806], ["O", "9e", 0.5, 0, 0], ["O", "18h", 0.1413, 0.8587, 0.5583]], "relaxed_in": "r²SCAN", "starting_structure": "a calculated one from the Materials Project"}, "ground_state": {"method": "r²SCAN", "program": "our DFT code", "energy_above_hull_meV_per_atom": 256, "magnetic_order": "none"}, "notes_on_the_results": {"notes": ["VASP then ran HSE06 on three of the defect's structures and on the perfect cell, with the atoms held. Those are the states that were stable in r²SCAN or might become so, and the hybrid hasn't tested any other charge. The valence-band top is the perfect cell's highest level, moved by r²SCAN's step from its k-point to the true top, and the gap of 5.3 eV is HSE06's by our DFT code.", "As the Fermi level rises through the gap, the defect's charge goes from +2 to 0. (+2/0) lies 3.18 eV above the valence-band top and 2.13 eV below the conduction-band bottom. It takes more than one electron at once (negative U), and there the charge +1 lies 0.35 eV higher. No negative state was found to be stable in the gap.", "Counting from the valence-band top, the study from r²SCAN's energies, in the same gap, has (+2/0) at 3.45 eV.", "At a charge of +2, it has 3 O at 2.23 Å and 1 Ba at 2.67 Å, and one Ba atom has moved 1.3 Å away from it. At a charge of 0, it has 4 O at 2.21 to 2.69 Å and 1 Ba at 2.68 Å, and one Ba atom has moved 1.3 Å away from it.", "No run was made at a negative charge, since the search stops where PBEsol shows no level of the defect's own for more electrons, so such a state isn't ruled out.", "HSE06 often makes so wide a gap too narrow, by a few tenths of an eV or, in the widest, by over 2 eV, so levels may lie further from one edge or both than is given, and one just inside the true gap may be missed.", "The remaining notes are on the crystal's structure and ground state.", "The crystal lies 256 meV per atom above another structure of this formula, one from the Materials Project in space group C2/c."], "on_the_method": {"known_error": "This sort of defect wasn't checked systematically, but donors' levels deeper than 0.1 eV were 0.3 eV from measured ones on average, and anion vacancies' 0.5 eV."}}, "run_times": {"this_property": ["Our DFT code, r²SCAN single point (15 atoms, 4×4×4 k-mesh): 9 s on 4 vCPUs (AMD EPYC).", "Our DFT code, HSE06 single point with band energies (15 atoms, 36 k-points, bands at 1 k-point): 25 s on 16 vCPUs (AMD EPYC).", "Our DFT code, r²SCAN single point with band energies (15 atoms, 128 k-points, bands at 4 k-points): 8 s on 4 vCPUs (AMD EPYC).", "Our DFT code, r²SCAN DFPT Γ-point phonons, permittivity and Born charges with their ground state (15 atoms, 4×4×4 k-mesh, further k-points of its own for the field's response): 27 s on 16 vCPUs (AMD EPYC).", "pydefect, finite-size charge corrections, 9 runs: 2 to 3 s each on 4 vCPUs, summing to 23 s.", "Its runs, timed or not, include those on the perfect crystal, and the semilocal search for the defect's structures."]}}